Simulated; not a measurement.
{"formula": "NbOCl3", "space_group": "P4_2/mnm", "property": "band gap", "method": {"name": "HSE06, without phonons or spin–orbit coupling, but for the values that name the coupling", "program": "dft", "known_error": "In our tests on 25 oxides of early transition metals to which it gave 2 to 4 eV, HSE06 missed the measured gap, mostly an edge of absorption, by 0.4 eV on average, and was usually too wide."}, "notes": ["HSE06's band edges were sought on its k-mesh, at points where the ground state's bands lie at or near their edges, and where its own levels pointed to a narrower gap. So a place that symmetry doesn't fix is usually taken from those bands, and is only rough.", "Coordinates of k are in the reciprocal axes of the conventional cell.", "The remaining notes are on the crystal's structure and ground state.", "A measured crystal that otherwise matches it is reported with a distortion to a lower symmetry, which the calculated one lacks."], "caution": "The crystal's structure or ground state is in some doubt; see the notes after the results.", "structure": {"cell": {"a": 10.909, "c": 3.789}, "sites": [["Nb", "4f", 0.1273, 0.1273, 0], ["O", "4g", 0.3879, 0.6121, 0], ["Cl", "4g", 0.1069, 0.8931, 0], ["Cl", "8i", 0.108, 0.3352, 0]], "relaxed_in": "r²SCAN+rVV10", "starting_structure": "a calculated one from the Materials Project"}, "values": {"band_gap_eV": 3.54, "gap_type": "indirect", "valence_top_at": "near k = (0.5, 0.5, 0.22)", "conduction_bottom_at": "Γ", "least_direct_gap_eV": 3.65, "least_direct_gap_at": "Γ", "band_gap_with_spin_orbit_eV": 3.53}, "ground_state": {"method": "r²SCAN+rVV10", "program": "dft", "energy_above_hull_meV_per_atom": 5, "band_gap_eV": 2.74, "magnetic_order": "none"}, "notes_on_the_results": {"notes": ["The gap with spin–orbit coupling is HSE06's, less the 0.01 eV that the coupling takes from the gap in r²SCAN on this structure.", "The remaining notes are on the crystal's structure and ground state.", "The crystal lies 5 meV per atom above another structure of this formula, a measured one (COD 1535257) in space group P-42_1m."]}, "run_times": {"this_property": ["HSE06 single point with band energies (20 atoms, 32 k-points, bands at 2 k-points): 41 s on 16 vCPUs (Intel Xeon).", "r²SCAN single point, 2 runs (20 atoms): 8 s (24 k-points) and 9 s (80 k-points) on 4 vCPUs (AMD EPYC).", "r²SCAN single point with band energies (20 atoms, 24 k-points, bands at 34 k-points): 9 s on 16 vCPUs (AMD EPYC).", "r²SCAN single point with band energies, 2 runs (20 atoms, 24 k-points): 13 s (bands at 11 k-points) and 15 s (bands at 14 k-points) on 4 vCPUs (AMD EPYC).", "r²SCAN+SOC single point with band energies (20 atoms, 24 k-points, with a search for the band edges over many further k-points): 20 s on 16 vCPUs (AMD EPYC).", "Together these used 22 vCPU-minutes.", "Of these, the runs added for a study of the band edges with spin–orbit coupling (methods run: r²SCAN, r²SCAN+SOC) used 11 vCPU-minutes.", "A calculation may also rest on runs that weren't added for it."]}}